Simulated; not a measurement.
{"formula": "Rb2VBrCl6", "space_group": "C2", "property": "band gap", "method": {"name": "HSE06, without phonons or spin–orbit coupling", "program": "dft", "known_error": "In our tests on 44 magnetic insulators of 3d metals, HSE06 missed the measured gap, mostly an edge of absorption, by 0.7 eV on average, and was usually too wide."}, "notes": ["Whether the gap is direct is judged in the zone of the magnetic cell, which is twice as large as the crystal's primitive cell and folds its bands.", "HSE06 can hold up moments and open a false gap in a compound that is really a metal, as many with one d electron or a mixed valence are.", "The remaining notes are on the crystal's structure and ground state.", "r²SCAN+rVV10 can choose the wrong magnetic order, or give one to a crystal that really has none."], "structure": {"cell": {"a": 11.769, "b": 6.936, "c": 7.381, "beta": 112.18}, "sites": [["Rb", "4c", 0.2045, 0, 0.2552], ["V", "2a", 0, 0.5281, 0], ["Br", "2b", 0, 0.2633, 0.5], ["Cl", "4c", 0.0692, 0.7533, 0.8345], ["Cl", "4c", 0.0756, 0.264, 0.8544], ["Cl", "4c", 0.191, 0.5065, 0.2633]], "relaxed_in": "r²SCAN+rVV10", "starting_structure": "a calculated one from the Alexandria database"}, "values": {"band_gap_eV": 2.48, "gap_type": "direct", "least_direct_gap_eV": 2.48}, "ground_state": {"method": "r²SCAN+rVV10", "program": "dft", "energy_above_hull_meV_per_atom": 85, "band_gap_eV": 0.89, "magnetic_order": "antiferromagnetic"}, "run_times": {"this_property": ["HSE06 single point with band energies (20 atoms, 15 k-points, bands at 5 k-points, spin-polarised): 70 s on 16 vCPUs (Intel Xeon)."]}}